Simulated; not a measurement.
{"formula": "EuCdSn", "space_group": "P6_3mc", "property": "optical response and colour of a metal", "method": {"name": "r²SCAN", "program": "dft", "known_error": "In our tests on 21 metals, its reflectance near 633 nm missed the measured one by 4 percentage points in the median, but by 19 to 28 in copper, TiN and AuAl₂, and in an earlier test by 38 in VN."}, "notes": ["The spectrum is that of independent particles, without local fields or spin–orbit coupling. The free electrons' damping isn't calculated, but taken as 0.1 eV. The transitions between bands are smeared by 0.1 eV, and their lifetimes, which would smooth peaks and dips, are left out.", "A reflectance is a flat surface's at normal incidence, and the colour is that of its mirror reflection in daylight. They and ε are means over polarisations. The film is free-standing and has that mean ε, and the sunlight is AM1.5G. The sphere is far smaller than the wavelength, and a value for a range is a mean over photon energy.", "These are the figures of the magnetic order that is given, and can change much with that order. The plasma energy and colour can be far off if the moments are false. r²SCAN misplaces the f levels of Eu, so the transitions from or to them are unreliable.", "The lowest plasmon is taken as the first energy at which ε₁ rises through zero with an ε₂ under 2, or under 5 if that zero is sharp. The strongest peak of energy loss can lie far higher. Over 8 eV ε₁ often grazes zero, so the plasmon can be many eV wide, and another zero could have counted. Its energy hasn't been tested against measurement.", "The remaining notes are on the crystal's structure and ground state.", "r²SCAN puts Eu's filled 4f levels too high, which narrows the gap of a compound of divalent Eu or closes it, and its volume can be 5% too small.", "r²SCAN can choose the wrong magnetic order in a metal."], "structure": {"cell": {"a": 4.94, "c": 7.853}, "sites": [["Eu", "2a", 0, 0, 0], ["Cd", "2b", "1/3", "2/3", 0.2022], ["Sn", "2b", "1/3", "2/3", 0.7889]], "relaxed_in": "r²SCAN", "starting_structure": "a calculated one from the Materials Project"}, "values": {"unscreened_plasma_energy_of_free_electrons_eV": 1.49, "least_unscreened_plasma_energy_over_polarisations_eV": 1.09, "polarisation_of_plasmon_and_onset": "across c", "lowest_plasmon_eV": 11.2, "interband_onset_eV": null, "reflectance_percent": {"450 nm": 57, "550 nm": 62, "633 nm": 56, "650 nm": 55}, "permittivity_at_633_nm": {"ε1": 22, "ε2": 32}, "interband_ε2": {"0.5 eV": 15, "0.75 eV": 15, "1 eV": 13, "1.25 eV": 11, "1.5 eV": 14, "2 eV": 34, "3 eV": 14, "5 eV": 5.6}, "colour_CIELAB": {"L*": 82, "a*": -6, "b*": 3, "C*": 6}, "sunlight_absorbed_by_an_opaque_piece_percent": 48, "daylight_through_a_10_nm_film_percent": 12, "width_of_hyperbolic_range_eV": 0.0, "absorption_of_a_small_sphere_in_water_um2_per_um3": {"400 to 700 nm": 11, "700 to 1350 nm": 2.5}, "mean_interband_ε2_from_800_to_2500_nm": 13}, "ground_state": {"method": "r²SCAN", "program": "dft", "energy_above_hull_meV_per_atom": 0, "magnetic_order": "ferromagnetic"}, "notes_on_the_results": {"notes": ["The free electrons' plasma energy is 1.49 eV (1.7 across c and 1.1 along c). The plasmon is given for light polarised across c, where the crystal conducts best. That polarisation's ε₁ first rises through zero at 0.25 eV, but with an ε₂ of 31 that is too damped to count as a plasmon. The lowest zero that is sharp, or has little loss, is the plasmon at 11.20 eV.", "Up to 8 eV, the mean ε₂ of the transitions between bands has local peaks of 16 at 0.6 eV and 39 at 2.2 eV. For light polarised across c, the ε₂ of the transitions between bands is already over 1 at 0.3 eV, the lowest energy that is looked at, so no onset is given. A clear window, in which it stays under 1 just above the plasmon, is looked for only where the plasmon lies under 5 eV.", "At 633 nm, depending on the polarisation, it reflects 55% across c and 59% along c, a contrast of 4 points.", "The absorption of a small sphere of it in water has no strong, clear peak between 0.5 and 5 eV, but rises to 88 μm² per μm³ by 5 eV. The sphere's plasmon needs ε₁ near −3.5 and a small ε₂.", "From 3.09 eV to 3.39 eV, ε₁ is negative for one polarisation and positive for another, and that is the widest of several such stretches. But to count as hyperbolic it has to be larger in size than ε₂ in both, and no such range is 0.05 eV wide. Within that stretch it comes nearest at 3.28 eV, where ε is 1.4 + 15i across c and −6.1 + 9.3i along c.", "The remaining notes are on the crystal's structure and ground state.", "Spin–orbit coupling takes the ground state's density of states at the Fermi level from 0.14 to 0.38 per eV per atom."]}, "run_times": {"this_property": ["r²SCAN single point with independent-particle optics (6 atoms, 800 k-points, 70 empty bands, spin-polarised): 89 min on 4 vCPUs (AMD EPYC)."]}}